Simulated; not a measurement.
{"formula": "GdOS", "space_group": "Cmce", "property": "orbital make-up of the electronic states", "method": {"name": "r²SCAN, with Löwdin's projections of the states", "program": "our DFT code", "known_error": "In our tests on 61 crystals, our DFT code and VASP agreed within 0.05 eV on a centre and 1 point on a share nine times in ten, but another choice of orbitals often changes a share by 10 to 60% of itself, and typically moves a centre by 0.1 eV, or by 0.3 for an early metal's d and 0.7 for a metal's p."}, "notes": ["Our DFT code projects the states on free atoms' orbitals, made orthogonal by Löwdin's method, and our own script averages over energy, so counts and shares are approximate.", "A shell's centre is the mean energy of the middle 80% of its filled states, over all its element's atoms, and its marks are the means around their 10% and 90% points. Its count includes its share of the bonds, so a formally empty shell has one too.", "What a shell has below the lowest energy that is counted, as in the 2s bands of N, O and F, is left out, so its count can be short.", "r²SCAN puts Gd's filled 4f states about 3 eV too high, and its empty ones too low.", "Energies are from the valence-band top, and states are counted down to −12 eV. A shell may have gaps between its marks, so its centre is a mean and needn't be a level. Weight in a distant band can pull a mark far out, and the centre too.", "The shares of the highest filled and the lowest empty state are means over any states that are degenerate with them. Those within 0.3 eV can differ, since a flatter band nearby can outweigh that state.", "The rest of the states lies in shells that aren't named, such as most elements' outer s, or in no orbital, as between the atoms. Most metals' empty p shells aren't projected on, so their neighbours' counts and shares take in part of that weight.", "The d shell of Gd is wide enough to take in part of the neighbours' states, so its weight in the filled states can be too high.", "These states are calculated without spin–orbit coupling, which would split Gd 4f.", "The remaining notes are on the crystal's structure and ground state.", "The gap in r²SCAN is typically 20 to 30% too narrow, by our tests.", "r²SCAN can choose the wrong magnetic order, or give one to a crystal that really has none."], "structure": {"cell": {"a": 12.595, "b": 5.73, "c": 5.719}, "sites": [["Gd", "8d", 0.1628, 0, 0], ["O", "8e", 0.25, 0.2425, 0.25], ["S", "8f", 0, 0.1288, 0.6295]], "relaxed_in": "r²SCAN", "starting_structure": "a calculated one from the Alexandria database"}, "values": {"filled_shells": {"Gd 5d": {"electrons_per_atom": 1.3, "centre_eV": -4.25, "lower_mark_eV": -6.6, "upper_mark_eV": -2.3}, "Gd 4f": {"electrons_per_atom": 7.1, "centre_eV": -4.57, "lower_mark_eV": -4.9, "upper_mark_eV": -3.9}, "O 2p": {"electrons_per_atom": 4.8, "centre_eV": -3.89, "lower_mark_eV": -5.1, "upper_mark_eV": -2.7}, "S 3p": {"electrons_per_atom": 4.3, "centre_eV": -3.73, "lower_mark_eV": -6.3, "upper_mark_eV": -1.5}}, "shares_within_0.3_eV_of_the_valence_band_top_percent": {"S 3p": 87, "Gd 5d": 9, "Gd 4f": 2, "O 2p": 1, "the rest": 1}, "shares_within_0.3_eV_of_the_conduction_band_bottom_percent": {"S 3p": 49, "Gd 5d": 18, "Gd 4f": 11, "O 2p": 2, "the rest": 19}, "shares_of_the_highest_filled_state_percent": {"S 3p": 88, "Gd 5d": 8, "Gd 4f": 3, "the rest": 1}, "shares_of_the_lowest_empty_state_percent": {"S 3p": 50, "Gd 5d": 20, "Gd 4f": 8, "O 2p": 1, "the rest": 21}}, "ground_state": {"method": "r²SCAN", "program": "our DFT code", "energy_above_hull_meV_per_atom": 23, "magnetic_order": "antiferromagnetic"}, "run_times": {"this_property": ["Our DFT code, r²SCAN single point with density of states (12 atoms, 5×5×5 k-mesh, 1,210-point k-mesh for the density of states, spin-polarised): 3.0 min on 16 vCPUs (Intel Xeon)."]}}